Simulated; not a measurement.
{"formula": "AgCu2F5", "space_group": "Cmcm", "property": "magnetic ground state among collinear orders", "method": {"name": "r²SCAN", "program": "dft", "known_error": "On insulators without a U in our tests, it told rightly whether a magnet has a net moment or is an antiferromagnet in 124 of 135, missed measured ordered moments by 0.4 μB on average, and gave an order to 9 of 22 that really have none. Its competing phases and elements may have used any of our builds. Put on one zero, their energies agreed within 0.13 meV per atom in nine of ten, but about one magnetic run in fifty ended in another state."}, "notes": ["The moments are spins alone, and a site's is that within a sphere whose radius is about 0.4 of its atom's shortest bond.", "A label such as F2 counts that element's sites, in the structure's order."], "caution": "Some of these results are doubtful; see the notes after them.", "structure": {"cell": {"a": 3.806, "b": 10.816, "c": 9.932}, "sites": [["Ag", "4c", 0.5, 0.0788, 0.25], ["Cu", "8f", 0, 0.1365, 0.567], ["F", "4c", 0, 0.8124, 0.25], ["F", "8f", 0, 0.0717, 0.1093], ["F", "8f", 0, 0.3449, 0.0559]], "relaxed_in": "r²SCAN", "starting_structure": "a calculated one from the Alexandria database"}, "values": {"magnetic_order": "antiferromagnetic", "kind_of_order_is_decided_in_this_method": true, "net_moment_μB_per_formula_unit": 0.0, "site_moments_μB": {"Cu": [0.72, -0.72], "F2": [0.06, -0.06]}, "list_of_orders": [{"order": "spins opposed in none of the Cu–Cu pairs at 3.24 Å, half at 3.38 Å, all at 3.63 Å and all at 3.81 Å", "energy_meV_per_magnetic_atom": -65}, {"order": "spins opposed in half of the Cu–Cu pairs at 3.24 Å, half at 3.38 Å, all at 3.63 Å and all at 3.81 Å", "energy_meV_per_magnetic_atom": -64}, {"order": "the ground state's order (spins opposed in all of the Cu–Cu pairs at 3.24 Å, half at 3.38 Å, all at 3.63 Å and all at 3.81 Å)", "energy_meV_per_magnetic_atom": -64}, {"order": "spins opposed in none of the Cu–Cu pairs at 3.24 Å, half at 3.38 Å, none at 3.63 Å and all at 3.81 Å", "energy_meV_per_magnetic_atom": -48}, {"order": "parallel spins", "energy_meV_per_magnetic_atom": 0}]}, "ground_state": {"method": "r²SCAN", "program": "dft", "energy_above_hull_meV_per_atom": 38}, "notes_on_the_results": {"notes": ["By their coarse meshes of k-points, the list's energies can be several meV off.", "The crystal's relaxation moved far from the starting structure.", "Spins are opposed in all of the Cu–Cu pairs at 3.24 Å and in half at 3.38 Å. The pairs that F bridges at over 140° are Cu–F–Cu at 3.63 Å (146°) and 3.81 Å (166°), all opposed.", "No state is clearly lower than this one, of those found from 33 collinear starts. The list's distances and energies, per Cu, are from rougher runs with fewer k-points, on one structure close to the final one. With the two compared states relaxed and with the full k-points, this state lies 94 meV per Cu below parallel spins. With the full k-points, and relaxed, the order that promised the most (at −65 in the rougher runs) lies 0.7 meV per Cu below this state. The list leaves out further states, from −47 up. In the list, the state at 0 is a metal.", "A start with parallel spins that is relaxed from this order's structure ends 55 meV per Cu above it. So the larger difference holds a change of structure, and isn't only a coupling of the spins.", "Parallel spins gain 103 meV per Cu by a distortion that changes the crystal's symmetry, to which an opposed order led, and the comparison allows for that.", "Without a U, the gap in r²SCAN of a compound with moments on an open d shell can be several times too narrow."]}}